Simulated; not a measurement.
{"formula": "LiCrP2O7", "space_group": "P2_1", "property": "infrared spectrum", "method": {"name": "r²SCAN+U (U = 1 eV on Cr), from the harmonic vibrations at Γ and the Born charges, with those charges from Berry phases, and with the electronic permittivity in HSE06", "program": "dft", "known_error": "In our tests of r²SCAN on 200 measured infrared and Raman lines of 41 crystals, half of the frequencies were within 1.6% and nine in ten within 7%, soft ones worst, but no intensity was compared with a measurement; none of those tests was on a magnet."}, "notes": ["In our tests HSE06's electronic permittivity was 5% below the measured one in MnO, and 7 to 25% below PBEsol+U's in four oxides.", "By symmetry, the optical modes are 32A + 31B, seen in both Raman and infrared spectra.", "Only a few kinds of bond are examined in naming a mode's motion, so it may also stretch others.", "The lines are at their harmonic, transverse frequencies. Stability away from Γ wasn't calculated. Intensities are areas, averaged over directions and for a mole of the formula as it's written. A relative one has the largest as 100. Brackets give the direction of the field that is absorbed. Only the main shares of the kinetic energy are given.", "The remaining notes are on the crystal's structure and ground state.", "In our tests on oxides, the gap in r²SCAN with a U missed measured ones by 0.5 eV on average, and was about as often too wide as too narrow.", "r²SCAN+U can choose the wrong magnetic order, or give one to a crystal that really has none."], "caution": "The crystal's structure or ground state is in some doubt; see the notes after the results.", "values": {"infrared_active_lines": 63, "strongest_line_cm-1": 1104, "its_intensity_km_per_mol": 1716, "total_intensity_km_per_mol": 9369, "highest_polar_longitudinal_frequency_cm-1": 1262, "lines": [{"frequency_cm-1": 103, "symmetry": "A (∥ b)", "relative_intensity": 0, "raman_active": true, "kinetic_energy": "O 60%, P 31%"}, {"frequency_cm-1": 111, "symmetry": "B (⊥ b)", "relative_intensity": 0, "raman_active": true, "kinetic_energy": "O 87%", "motion": "bends P₂O₇ groups"}, {"frequency_cm-1": 137, "symmetry": "A (∥ b)", "relative_intensity": 0, "raman_active": true, "kinetic_energy": "O 76%, P 15%"}, {"frequency_cm-1": 167, "symmetry": "A (∥ b)", "relative_intensity": 0, "raman_active": true, "kinetic_energy": "O 80%"}, {"frequency_cm-1": 173, "symmetry": "B (⊥ b)", "relative_intensity": 0, "raman_active": true, "kinetic_energy": "O 66%, P 26%"}, {"frequency_cm-1": 176, "symmetry": "B (⊥ b)", "relative_intensity": 0, "raman_active": true, "kinetic_energy": "O 86%", "motion": "turns P₂O₇ groups"}, {"frequency_cm-1": 188, "symmetry": "A (∥ b)", "relative_intensity": 0, "raman_active": true, "kinetic_energy": "O 80%"}, {"frequency_cm-1": 200, "symmetry": "A (∥ b)", "relative_intensity": 0, "raman_active": true, "kinetic_energy": "O 61%, P 17%"}, {"frequency_cm-1": 210, "symmetry": "B (⊥ b)", "relative_intensity": 0, "raman_active": true, "kinetic_energy": "O 73%, P 15%", "motion": "turns P₂O₇ groups"}, {"frequency_cm-1": 222, "symmetry": "A (∥ b)", "relative_intensity": 0, "raman_active": true, "kinetic_energy": "O 41%, Cr 38%"}, {"frequency_cm-1": 226, "symmetry": "B (⊥ b)", "relative_intensity": 3, "raman_active": true, "kinetic_energy": "O 55%, Li 31%"}, {"frequency_cm-1": 233, "symmetry": "B (⊥ b)", "relative_intensity": 0, "raman_active": true, "kinetic_energy": "O 54%, Cr 18%, P 15%"}, {"frequency_cm-1": 241, "symmetry": "A (∥ b)", "relative_intensity": 0, "raman_active": true, "kinetic_energy": "O 55%, Li 18%"}, {"frequency_cm-1": 260, "symmetry": "A (∥ b)", "relative_intensity": 2, "raman_active": true, "kinetic_energy": "O 78%"}, {"frequency_cm-1": 272, "symmetry": "B (⊥ b)", "relative_intensity": 8, "raman_active": true, "kinetic_energy": "O 48%, Li 35%"}, {"frequency_cm-1": 277, "symmetry": "A (∥ b)", "relative_intensity": 0, "raman_active": true, "kinetic_energy": "O 52%, Li 31%"}, {"frequency_cm-1": 293, "symmetry": "B (⊥ b)", "relative_intensity": 0, "raman_active": true, "kinetic_energy": "O 40%, Cr 35%, Li 19%"}, {"frequency_cm-1": 298, "symmetry": "A (∥ b)", "relative_intensity": 0, "raman_active": true, "kinetic_energy": "Cr 57%, O 35%"}, {"frequency_cm-1": 318, "symmetry": "B (⊥ b)", "relative_intensity": 2, "raman_active": true, "kinetic_energy": "O 76%, Cr 16%", "motion": "bends P₂O₇ groups"}, {"frequency_cm-1": 322, "symmetry": "A (∥ b)", "relative_intensity": 0, "raman_active": true, "kinetic_energy": "O 59%, P 17%, Li 16%"}, {"frequency_cm-1": 338, "symmetry": "B (⊥ b)", "relative_intensity": 7, "raman_active": true, "kinetic_energy": "O 38%, Cr 33%, Li 19%"}, {"frequency_cm-1": 342, "symmetry": "A (∥ b)", "relative_intensity": 0, "raman_active": true, "kinetic_energy": "Li 70%, O 23%"}, {"frequency_cm-1": 355, "symmetry": "A (∥ b)", "relative_intensity": 1, "raman_active": true, "kinetic_energy": "O 61%, Cr 17%", "motion": "bends P₂O₇ groups"}, {"frequency_cm-1": 370, "symmetry": "B (⊥ b)", "relative_intensity": 11, "raman_active": true, "kinetic_energy": "Li 54%, O 34%"}, {"frequency_cm-1": 382, "symmetry": "B (⊥ b)", "relative_intensity": 24, "raman_active": true, "kinetic_energy": "O 61%, Cr 26%"}, {"frequency_cm-1": 391, "symmetry": "B (⊥ b)", "relative_intensity": 8, "raman_active": true, "kinetic_energy": "O 72%, Cr 15%", "motion": "bends P₂O₇ groups"}, {"frequency_cm-1": 391, "symmetry": "A (∥ b)", "relative_intensity": 0, "raman_active": true, "kinetic_energy": "O 85%", "motion": "bends P₂O₇ groups"}, {"frequency_cm-1": 400, "symmetry": "B (⊥ b)", "relative_intensity": 0, "raman_active": true, "kinetic_energy": "O 82%", "motion": "bends P₂O₇ groups"}, {"frequency_cm-1": 416, "symmetry": "A (∥ b)", "relative_intensity": 17, "raman_active": true, "kinetic_energy": "O 56%, Cr 40%", "motion": "stretches Cr–O"}, {"frequency_cm-1": 421, "symmetry": "B (⊥ b)", "relative_intensity": 5, "raman_active": true, "kinetic_energy": "O 68%, Li 21%", "motion": "bends P₂O₇ groups"}, {"frequency_cm-1": 429, "symmetry": "A (∥ b)", "relative_intensity": 4, "raman_active": true, "kinetic_energy": "O 91%", "motion": "bends P₂O₇ groups"}, {"frequency_cm-1": 440, "symmetry": "B (⊥ b)", "relative_intensity": 0, "raman_active": true, "kinetic_energy": "O 58%, Cr 22%", "motion": "bends P₂O₇ groups"}, {"frequency_cm-1": 459, "symmetry": "A (∥ b)", "relative_intensity": 14, "raman_active": true, "kinetic_energy": "Li 62%, O 29%"}, {"frequency_cm-1": 479, "symmetry": "B (⊥ b)", "relative_intensity": 0, "raman_active": true, "kinetic_energy": "O 42%, Li 40%"}, {"frequency_cm-1": 480, "symmetry": "A (∥ b)", "relative_intensity": 0, "raman_active": true, "kinetic_energy": "O 76%, Cr 16%", "motion": "bends P₂O₇ groups"}, {"frequency_cm-1": 508, "symmetry": "B (⊥ b)", "relative_intensity": 0, "raman_active": true, "kinetic_energy": "O 69%, P 29%", "motion": "bends P₂O₇ groups"}, {"frequency_cm-1": 512, "symmetry": "A (∥ b)", "relative_intensity": 1, "raman_active": true, "kinetic_energy": "O 67%, P 19%", "motion": "bends P₂O₇ groups"}, {"frequency_cm-1": 538, "symmetry": "B (⊥ b)", "relative_intensity": 6, "raman_active": true, "kinetic_energy": "O 71%, P 22%", "motion": "bends P₂O₇ groups"}, {"frequency_cm-1": 544, "symmetry": "A (∥ b)", "relative_intensity": 0, "raman_active": true, "kinetic_energy": "O 68%, P 23%", "motion": "bends P₂O₇ groups"}, {"frequency_cm-1": 549, "symmetry": "B (⊥ b)", "relative_intensity": 20, "raman_active": true, "kinetic_energy": "O 74%, P 18%", "motion": "bends P₂O₇ groups"}, {"frequency_cm-1": 550, "symmetry": "A (∥ b)", "relative_intensity": 0, "raman_active": true, "kinetic_energy": "O 63%, P 26%", "motion": "bends P₂O₇ groups"}, {"frequency_cm-1": 569, "symmetry": "A (∥ b)", "relative_intensity": 2, "raman_active": true, "kinetic_energy": "O 73%, P 17%", "motion": "bends P₂O₇ groups"}, {"frequency_cm-1": 576, "symmetry": "B (⊥ b)", "relative_intensity": 7, "raman_active": true, "kinetic_energy": "O 66%, P 24%", "motion": "bends P₂O₇ groups"}, {"frequency_cm-1": 584, "symmetry": "A (∥ b)", "relative_intensity": 3, "raman_active": true, "kinetic_energy": "O 66%, P 27%", "motion": "bends P₂O₇ groups"}, {"frequency_cm-1": 613, "symmetry": "B (⊥ b)", "relative_intensity": 16, "raman_active": true, "kinetic_energy": "O 69%, P 20%", "motion": "bends P₂O₇ groups"}, {"frequency_cm-1": 619, "symmetry": "A (∥ b)", "relative_intensity": 1, "raman_active": true, "kinetic_energy": "O 66%, P 28%", "motion": "bends P₂O₇ groups"}, {"frequency_cm-1": 639, "symmetry": "B (⊥ b)", "relative_intensity": 2, "raman_active": true, "kinetic_energy": "O 67%, P 25%", "motion": "bends P₂O₇ groups"}, {"frequency_cm-1": 761, "symmetry": "A (∥ b)", "relative_intensity": 8, "raman_active": true, "kinetic_energy": "P 51%, O 48%", "motion": "stretches P–O symmetrically"}, {"frequency_cm-1": 787, "symmetry": "B (⊥ b)", "relative_intensity": 0, "raman_active": true, "kinetic_energy": "O 52%, P 46%", "motion": "stretches P–O symmetrically"}, {"frequency_cm-1": 940, "symmetry": "A (∥ b)", "relative_intensity": 5, "raman_active": true, "kinetic_energy": "O 79%, P 21%", "motion": "stretches P–O"}, {"frequency_cm-1": 942, "symmetry": "B (⊥ b)", "relative_intensity": 63, "raman_active": true, "kinetic_energy": "O 79%, P 21%", "motion": "stretches P–O antisymmetrically"}, {"frequency_cm-1": 1029, "symmetry": "B (⊥ b)", "relative_intensity": 1, "raman_active": true, "kinetic_energy": "O 97%", "motion": "stretches P–O"}, {"frequency_cm-1": 1033, "symmetry": "A (∥ b)", "relative_intensity": 0, "raman_active": true, "kinetic_energy": "O 96%", "motion": "stretches P–O"}, {"frequency_cm-1": 1065, "symmetry": "A (∥ b)", "relative_intensity": 74, "raman_active": true, "kinetic_energy": "O 65%, P 35%", "motion": "stretches P–O antisymmetrically"}, {"frequency_cm-1": 1074, "symmetry": "B (⊥ b)", "relative_intensity": 26, "raman_active": true, "kinetic_energy": "O 77%, P 22%", "motion": "stretches P–O"}, {"frequency_cm-1": 1083, "symmetry": "A (∥ b)", "relative_intensity": 5, "raman_active": true, "kinetic_energy": "O 63%, P 37%", "motion": "stretches P–O antisymmetrically"}, {"frequency_cm-1": 1085, "symmetry": "B (⊥ b)", "relative_intensity": 47, "raman_active": true, "kinetic_energy": "O 59%, P 41%", "motion": "stretches P–O antisymmetrically"}, {"frequency_cm-1": 1095, "symmetry": "A (∥ b)", "relative_intensity": 14, "raman_active": true, "kinetic_energy": "O 70%, P 30%", "motion": "stretches P–O"}, {"frequency_cm-1": 1104, "symmetry": "B (⊥ b)", "relative_intensity": 100, "raman_active": true, "kinetic_energy": "O 63%, P 37%", "motion": "stretches P–O antisymmetrically"}, {"frequency_cm-1": 1110, "symmetry": "A (∥ b)", "relative_intensity": 5, "raman_active": true, "kinetic_energy": "O 63%, P 37%", "motion": "stretches P–O antisymmetrically"}, {"frequency_cm-1": 1121, "symmetry": "A (∥ b)", "relative_intensity": 13, "raman_active": true, "kinetic_energy": "O 63%, P 37%", "motion": "stretches P–O antisymmetrically"}, {"frequency_cm-1": 1129, "symmetry": "B (⊥ b)", "relative_intensity": 7, "raman_active": true, "kinetic_energy": "O 60%, P 40%", "motion": "stretches P–O antisymmetrically"}, {"frequency_cm-1": 1221, "symmetry": "B (⊥ b)", "relative_intensity": 3, "raman_active": true, "kinetic_energy": "O 59%, P 40%", "motion": "stretches P–O antisymmetrically"}]}, "structure": {"cell": {"a": 4.791, "b": 8.01, "c": 6.94, "beta": 108.9}, "sites": [["Li", "2a", 0.1782, 0, 0.1754], ["Cr", "2a", 0.2161, 0.3645, 0.2287], ["P", "2a", 0.2082, 0.0812, 0.5852], ["P", "2a", 0.4021, 0.6847, 0.0219], ["O", "2a", 0.0629, 0.5431, 0.3573], ["O", "2a", 0.1313, 0.1712, 0.3819], ["O", "2a", 0.1854, 0.8291, 0.9776], ["O", "2a", 0.2492, 0.5165, 0.0111], ["O", "2a", 0.3944, 0.9273, 0.5864], ["O", "2a", 0.3952, 0.183, 0.1067], ["O", "2a", 0.4022, 0.2159, 0.7463]], "relaxed_in": "r²SCAN+U (U = 1 eV on Cr)", "starting_structure": "a measured one from the Crystallography Open Database"}, "ground_state": {"method": "r²SCAN+U", "program": "dft", "energy_above_hull_meV_per_atom": 0, "magnetic_order": "ferromagnetic", "kind_of_order_is_decided_in_this_method": false}, "notes_on_the_results": {"notes": ["The Born charges, as means over directions and each element's atoms, are 1.11 for Li, 3.45 for Cr, 3.90 for P and −1.77 for O. A line's dipole needn't follow from the mean Born charges, since their principal values run from 2.92 to 4.56 for P and from −3.50 to −0.89 for O.", "The remaining notes are on the crystal's structure and ground state.", "The magnetic order is undecided, since the lowest states are too close to rank with confidence.", "The gap depends on the order: in r²SCAN+U and on the same k-points, another state, with opposed spins and no net moment, has a gap that is 0.31 eV wider."]}, "run_times": {"this_property": ["r²SCAN+U finite-difference Γ-point phonons with their ground state (22 atoms, 40 k-points, spin-polarised): 7.3 min on 16 vCPUs (AMD EPYC).", "r²SCAN+U single point with Berry-phase polarisation, 67 runs (22 atoms, 60 k-points, spin-polarised): 13 to 22 s each on 16 vCPUs (AMD EPYC), summing to 19 min.", "HSE06 single point (22 atoms, 12 k-points, spin-polarised): 35 s on 16 vCPUs (AMD EPYC).", "HSE06 DFPT permittivity and Born charges with their ground state (22 atoms, 12 k-points, further k-points of its own for the field's response, spin-polarised): 4.4 min on 16 vCPUs (AMD EPYC).", "Together these used 8.4 vCPU-hours."]}}